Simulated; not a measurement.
{"formula": "Li8N2Te", "space_group": "I4_1md", "property": "spin–orbit splittings at the band edges", "method": {"name": "r²SCAN with spin–orbit coupling", "program": "dft", "known_error": "In our tests on 11 semiconductors with no atom heavier than tellurium, r²SCAN's split-off energies were typically 5% under the measured ones (in Carrier and Wei, arXiv:cond-mat/0403409), while its gaps are usually too narrow, and its spin splittings have had only one test against measurement (Sakano et al., arXiv:1205.3005)."}, "notes": ["The bands, and so the gap, were made self-consistent with spin–orbit coupling, with no atom moved.", "Coordinates of k are in the reciprocal axes of the conventional cell.", "The remaining notes are on the crystal's structure and ground state.", "The gap in r²SCAN is typically 20 to 30% too narrow, by our tests."], "values": {"r²SCAN_gap_without_the_coupling_eV": 2.97, "r²SCAN_gap_with_the_coupling_eV": 2.93, "valence_top_at": "near k = (0.02, 0, 0)", "conduction_bottom_at": "near k = (0.52, 0, 0.43)", "valence_split_off_energy_eV": 0.16, "valence_spin_splitting_meV": 4, "valence_spin_splitting_coefficient_α_eV_Å": 0.12, "conduction_spin_splitting_meV": 0, "conduction_spin_splitting_coefficient_α_eV_Å": "under 0.05"}, "structure": {"cell": {"a": 7.167, "c": 10.191}, "sites": [["Li", "4a", 0, 0, 0], ["Li", "4a", 0, 0, 0.4178], ["Li", "8b", 0, 0.1542, 0.1845], ["Li", "16c", 0.1861, 0.2456, 0.5476], ["N", "8b", 0, 0.269, 0.3759], ["Te", "4a", 0, 0, 0.7296]], "relaxed_in": "r²SCAN", "starting_structure": "a calculated one from the Materials Project"}, "ground_state": {"method": "r²SCAN", "program": "dft", "energy_above_hull_meV_per_atom": 0, "magnetic_order": "none"}, "notes_on_the_results": {"notes": ["Without the coupling, the valence edge at Γ has three levels within 37 meV. With it, the second pair of levels there lies 24 meV lower than the first, and the third 172 meV lower. That fits one threefold level which the crystal field has split, with a split-off energy of 157 meV, though the levels' orbitals weren't examined.", "Without the coupling, the conduction edge isn't a threefold level that lies clear of the other bands, so it gets no split-off energy.", "Spins at the valence edge: the band's two branches lie 4.1 meV apart. The edge lies 0.018 Å⁻¹ from Γ, where time reversal makes them meet, and 1.2 meV higher than the band there. Near Γ they part by 2αk, with a linear coefficient α of 0.12 eV Å across [0 0 1] and next to nothing along it. The spins circle round the point at right angles to k, in Rashba's pattern. Their component along any one axis makes up at most 50% of their squared length, with each direction of k weighted by its splitting squared. By the same measure, Rashba's pattern makes up 100%.", "Spins at the conduction edge: the band's two branches lie within 1 meV of each other. Near the zone-boundary point k = (0.5, 0, 0.5) they have no splitting that is linear in k, or one with a coefficient under 0.05 eV Å."]}, "run_times": {"this_property": ["r²SCAN+SOC single point with band energies (22 atoms, 75 k-points, with a search for the band edges over many further k-points): 27 s on 16 vCPUs (AMD EPYC)."]}}